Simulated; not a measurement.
{"formula": "Si2BAs", "space_group": "I-42d", "property": "vacancy", "of": {"defect": "As vacancy", "charge": 0}, "method": {"name": "r²SCAN supercell, relaxed in a fixed cell", "program": "dft", "known_error": "In 25 pure metals the vacancy's energy was 0.3 eV from the measured one on average and up to 1.1 eV off, and five vacancies other than O's in compounds with a gap were 0.2 to 1.1 eV too low; no alloy or metallic compound was checked, and of magnetic compounds only two oxides, whose O vacancies were 0.3 and 0.9 eV too high."}, "notes": ["It is in a supercell of 64 atoms that repeats every 10.2 Å.", "In the compound the chemical potential of As is at most its element's, and wherever it is lower, the vacancy costs less by as much.", "This functional tends to spread electrons that may really be localised, with a distortion and a deep level, and no starting structure was made to localise a single one.", "Only the neutral defect was calculated, though in a crystal with a gap a charged one may cost less."], "caution": "Some of these results are doubtful; see the notes after them.", "values": {"formation_energy_with_its_atom_put_in_its_element_eV": 3.6, "the_same_with_no_atom_moved_eV": 3.74, "element_as": "black As (space group Cmce, not its usual form)", "change_of_net_moment_muB": null}, "structure": {"cell": {"a": 5.085, "c": 10.043}, "sites": [["Si", "8d", 0.188, 0.25, 0.125], ["B", "4a", 0, 0, 0], ["As", "4b", 0, 0, 0.5]], "relaxed_in": "r²SCAN", "starting_structure": "a calculated one from the Alexandria database"}, "ground_state": {"method": "r²SCAN", "program": "dft", "energy_above_hull_meV_per_atom": 20, "magnetic_order": "none"}, "notes_on_the_results": {"notes": ["Relaxing moves the nearest atoms: 4 Si by under 0.01 Å.", "It has a moment of 0.60 μB. This cell's electrons don't divide between the spins in whole numbers, as a lone defect's would, so its moment is unsure. The crystal's gap in r²SCAN is 0.27 eV, and the vacancy leaves 1.0 electrons in the conduction band or near it. Electrons or holes crowd the band of so small a cell, and an estimate of that, 0.30 eV, has been taken off the energy. Even so, the vacancy's energy can lie 0.5 eV from a lone one's.", "A learned potential (PET-OMat) gave DFT its first guess, and found no other low minimum by pushing the atoms around this vacancy.", "The remaining notes are on the crystal's structure and ground state.", "In r²SCAN, a gap as narrow as this crystal's is often half the real one, or less."]}, "run_times": {"this_property": ["The learned potential PET-OMat, relaxations of a supercell with a vacancy (63 atoms, 1 defect position): 32 s on 16 vCPUs (AMD EPYC).", "r²SCAN relaxation in a fixed cell, 3 runs (16 k-points): from 18 s (64 atoms, 4 steps) to 27 s (63 atoms, spin-polarised, 2 steps) on 16 vCPUs (AMD EPYC), summing to 67 s.", "r²SCAN single point, 4 runs (63 atoms, spin-polarised): from 22 s (16 k-points) to 45 s (36 k-points) on 16 vCPUs (AMD EPYC), summing to 1.9 min.", "r²SCAN single point (8 atoms, 128 k-points): 6 s on 4 vCPUs (AMD EPYC).", "Together these used 57 vCPU-minutes.", "Its runs, timed or not, include those on the perfect crystal, but not any shared ones behind its element's energy."]}}